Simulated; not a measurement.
{"formula": "Sr3CaMn2O8", "space_group": "P4mm", "property": "band gap and magnetic moments under pressure", "method": {"name": "r²SCAN+U (U = 1.7 eV on Mn), from cells of slightly less and more volume with the shape and atoms relaxed, at 0 K", "program": "dft", "known_error": "In our tests of r²SCAN on nine mostly stiff crystals without moments, the gap's dE/d ln V was on average 1.0 eV from the measured one and its dE/dP 7 meV per GPa, though a soft crystal's error per GPa can be many times that, and those tests say nothing of a magnet's slopes."}, "notes": ["The remaining notes are on the crystal's structure and ground state.", "In our tests on oxides, the gap in r²SCAN with a U missed measured ones by 0.5 eV on average, and was about as often too wide as too narrow.", "r²SCAN+U can choose the wrong magnetic order, or give one to a crystal that really has none."], "values": {"gap_slope_with_pressure_meV_per_GPa": 30.6, "gap_slope_with_log_volume_eV": -4.34, "least_direct_gap_slope_with_log_volume_eV": -4.34, "log_moment_slope_with_log_volume": 0.41, "hydrostatic_bulk_modulus_GPa": 142}, "structure": {"cell": {"a": 3.765, "c": 12.336}, "sites": [["Sr", "1a", 0, 0, 0], ["Sr", "1a", 0, 0, 0.292], ["Sr", "1b", 0.5, 0.5, 0.5061], ["Ca", "1b", 0.5, 0.5, 0.7916], ["Mn", "1a", 0, 0, 0.6535], ["Mn", "1b", 0.5, 0.5, 0.1448], ["O", "1a", 0, 0, 0.4952], ["O", "1a", 0, 0, 0.8066], ["O", "1b", 0.5, 0.5, 0.3029], ["O", "1b", 0.5, 0.5, 0.9855], ["O", "2c", 0.5, 0, 0.1457], ["O", "2c", 0.5, 0, 0.6557]], "relaxed_in": "r²SCAN+U (U = 1.7 eV on Mn)", "starting_structure": "a calculated one from the Materials Project"}, "ground_state": {"method": "r²SCAN+U", "program": "dft", "energy_above_hull_meV_per_atom": 14, "band_gap_eV": 1.25, "magnetic_order": "antiferromagnetic"}, "notes_on_the_results": {"notes": ["With 2% less and more volume (steps of 0.02 in ln V), and the shape and atoms relaxed, in the same magnetic order, the pressure changes by +2.98 and −2.69 GPa, which is a bulk modulus of 142 GPa. Each 1% of volume changes a by 0.32% and c by 0.36%.", "The r²SCAN+U gap changes by +86 meV when squeezed and by −88 meV when stretched, so dE/d ln V is −4.34 eV and dE/dP is 30.6 meV per GPa.", "The gap stays direct, so the least direct gap has nearly the same slope.", "The integral of the spin density's size, which is 0.46 μB per atom, changes by −0.82% when squeezed and by +0.84% when stretched, so d ln m/d ln V is 0.41."]}, "run_times": {"this_property": ["r²SCAN+U relaxation in a fixed cell, 6 runs (28 atoms, 100 k-points, spin-polarised): from 37 s (2 steps) to 72 s (4 steps) on 16 vCPUs (AMD EPYC), summing to 5.8 min.", "r²SCAN+U single point with band energies, 3 runs (28 atoms, 100 k-points, bands at 22 k-points, spin-polarised): 43 to 50 s each on 16 vCPUs (AMD EPYC), summing to 2.3 min.", "Together these used 2.2 vCPU-hours."]}}